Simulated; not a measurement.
{"molecule": "VBr", "what": "The cross section and rate for the ionisation of vanadium monobromide by electrons, with its polarisability, in the gas", "formula": "BrV", "about": "Each species is calculated as one molecule in vacuum, in its lowest form found. Molecules are chosen to fill series, and some have never been made.", "series": ["The ions of MBr, in the gas", "The ions of VX, in the gas", "The ions of VOₙBr, in the gas", "The ions of VBrₙ, in the gas"], "method": {"structure": "The lowest form found of the neutral, a quintet, from starts that the learned potential OrbMol-v2 proposed. It was relaxed in ωB97X-D3(BJ), in PySCF.", "cross_section": "The binary-encounter-Bethe (BEB) model of Kim and Rudd (Phys. Rev. A 50, 3954), a formula with no fitted constant, on the binding and kinetic energies of Hartree–Fock orbitals from PySCF 2.15.1. Those are in def2-TZVP. The level with the largest share (70%) of the orbital that ωB97X-D3(BJ)'s ion lacks is moved to ωB97M-V's vertical ionisation energy, as is any that lies above that, and the others keep Hartree–Fock's energies, which are often too deep. The rates depend strongly on those levels, so they're rougher than the peak. It's the total over all the ions that a collision gives, but leaves out excitation followed by autoionisation. Orbitals of like energies are listed together. Atoms beyond Ne have that basis uncontracted, and SBKJC core potentials, after Huo and Kim (Chem. Phys. Lett. 319, 576). Ionisation from those cores is left out.", "on_G₀W₀'s_levels": "The same sum, on ωB97X-D3(BJ)'s orbitals in that basis, with their binding energies from PySCF's G₀W₀ (density-fitted, by analytic continuation), and with no level moved. Each estimates a band of the photoelectron spectrum, without spin–orbit coupling, though beyond about 20 eV a real band often breaks up into satellites. Levels that DFT puts deeper than 40 eV only keep DFT's energies, and are marked so. A level's make-up is Löwdin's, in the free atoms' orbitals. Each spin has levels of its own, which only roughly stand for the ion's multiplets.", "dipole_and_polarisability": "ωB97M-V without its VV10 term, in PySCF, with all electrons in x2c-TZVPPall and diffuse functions. The polarisability is the electronic part alone, from the dipole in small static fields."}, "checks_against_measurements": ["On 1 measured peak cross section of a transition metal's compound, BEB on Hartree–Fock's levels is off by 0.30 Å² (2.0%), but that is too few to judge. BEB on G₀W₀'s levels is off by 9.7%.", "The rates, and the cross sections away from the peak, aren't checked.", "On 23 measured first photoelectron bands of transition metals' compounds (mostly closed shells), G₀W₀ is off by a mean of 0.25 eV (2.6%) and at most 0.7 eV, which passes the limit of 5% that was set beforehand. Their deeper levels aren't checked.", "On 16 measured polarisabilities (of hydrides, halides, three metallocenes and OsO4), ωB97M-V is off by a mean of 0.31 Å³ (3.6%), which passes the limit of 6% that was set beforehand, as do its trends. It had no case like this one, so this counts as unchecked."], "doubts": ["Some of these results are doubtful; see the notes after them."], "vertical_ionisation_energy_eV": {"ωB97M-V": 7.45, "PBE0-D3(BJ)": 7.52, "r²SCAN-D4": 7.51, "B2GP-PLYP-D3(BJ)": 7.38, "CCSD(T)": 7.43}, "Hartree–Fock_orbitals_[binding_eV,kinetic_eV,electrons]": [[7.3, 13.2, 1, "moved to the ionisation energy"], [10.2, 26.3, 2], [10.5, 17.1, 2], [11.5, 20.1, 1], [11.9, 20.0, 1], [14.2, 119.7, 3, "moved to the ionisation energy"], [26.5, 13.7, 2], [51.6, 73.6, 3], [59.3, 74.4, 3], [84.8, 40.5, 1], [91.2, 40.8, 1]], "BEB_cross_section_Å²": {"8 eV": 0.194, "10 eV": 0.927, "12 eV": 2.1, "15 eV": 4.05, "20 eV": 6.35, "30 eV": 8.68, "50 eV": 9.96, "70 eV": 9.88, "100 eV": 9.24, "200 eV": 7.09, "500 eV": 4.13, "1000 eV": 2.5}, "its_peak": {"eV": 56, "Å²": 10.0}, "BEB_rate_coefficient_for_Maxwellian_electrons_m³_per_s": {"kT = 2 eV": {"with_the_methods'_highest_and_lowest_ionisation_energies": [1.2e-15]}, "kT = 3 eV": {"with_the_methods'_highest_and_lowest_ionisation_energies": [5.9e-15, 6.2e-15]}, "kT = 10 eV": {"with_the_methods'_highest_and_lowest_ionisation_energies": [9.9e-14]}}, "on_G₀W₀'s_levels": {"G₀W₀_levels_[binding_eV,kinetic_eV,electrons,make-up]": [[7.5, 44.8, 1, "62% V 4s, 36% V 3d"], [8.4, 83.6, 2, "54% V 3d, 44% Br 4p"], [9.5, 120.7, 1, "99% V 3d"], [9.8, 17.7, 2, "96% Br 4p"], [10.3, 53.2, 2, "55% Br 4p, 44% V 3d"], [10.7, 21.3, 1, "88% Br 4p"], [10.9, 24.6, 1, "83% Br 4p"], [22.3, 14.1, 2, "94% Br 4s"], [45.4, 73.0, 3, "100% V 3p", "DFT's"], [49.2, 73.7, 3, "100% V 3p", "DFT's"], [73.1, 40.2, 1, "100% V 3s", "DFT's"], [76.6, 40.5, 1, "100% V 3s", "DFT's"]], "BEB_cross_section_Å²": {"8 eV": 0.0515, "10 eV": 0.464, "12 eV": 1.61, "15 eV": 3.34, "20 eV": 5.44, "30 eV": 7.8, "50 eV": 9.28, "70 eV": 9.41, "100 eV": 8.95, "200 eV": 6.99, "500 eV": 4.1, "1000 eV": 2.49}, "its_peak": {"eV": 64, "Å²": 9.44}, "BEB_rate_coefficient_for_Maxwellian_electrons_m³_per_s": {"kT = 2 eV": 7.7e-16, "kT = 3 eV": 4.6e-15, "kT = 5 eV": 2.2e-14, "kT = 10 eV": 8.8e-14}, "agreement": "Its first level, at 7.49 eV, is within 1% of ωB97M-V's vertical ionisation energy without its spin–orbit shift. Its peak is 6% below that on Hartree–Fock's levels, and its rate at kT = 3 eV is 25% below theirs."}, "in_ωB97M-V": {"dipole_moment_D": 4.88, "mean_polarisability_Å³": 12.6}, "atoms_in_ωB97X-D3(BJ)_Å": "V 0.000 0.000 0.000; Br -0.058 0.837 2.227", "notes_on_the_results": {"doubts": ["In r²SCAN-D4, VBr⁺ at the neutral's structure slid away from the electronic state that it started in.", "The lowest state of VBr⁺ at the neutral's structure differs from the neutral's by more than one electron's orbital, so a spectrum's first strong band may be another's."]}, "run_times": ["ωB97X-D3(BJ) relaxations of a neutral species, with its vibrations, and its single points in four functionals and with spin–orbit coupling, and its ions at that structure, its Hartree–Fock orbitals and its dipole in small fields, in PySCF (2 atoms): 413 s on 4 vCPUs (AMD EPYC).", "ωB97X-D3(BJ) single points of a neutral and its cation, with the neutral's Hartree–Fock orbitals and G0W0 levels, in PySCF (2 atoms): 61 s on 4 vCPUs (AMD EPYC)."]}